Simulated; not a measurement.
{"reaction": "Ni(MeCp)2 + H2O → Ni(MeCp)(OH) + MeCpH", "what": "Exchange of MeCp in bis(methylcyclopentadienyl)nickel with H2O, in the gas", "ligands": {"MeCp": "methylcyclopentadienyl", "OH": "hydroxo"}, "about": "Each species is calculated as one uncharged molecule in vacuum, in its lowest form found, whatever its form in a real solid, liquid or vapour. Molecules are chosen to fill series, and some have never been made.", "series": ["Exchange of X in NiX2 with H2O, in the gas", "Exchange of MeCp in Ni(MeCp)2 with a co-reactant, in the gas"], "method": {"program": "The DFT code, in Gaussian basis sets, with all electrons and scalar relativity (X2C).", "structures": "Shapes, conformers and spins were searched with the learned potential OrbMol-v2. The lowest few of each spin were then relaxed in PBE0-D3(BJ), which also gave the harmonic vibrations. That used x2c-TZVPPall on C and H, and the energies' basis on other atoms.", "energies": "Single points on those structures, each with a search for lower electronic states, in x2c-TZVPPall (quadruple zeta from K on) with added diffuse functions, and with no counterpoise correction. Open shells are unrestricted, and so is a singlet where that lowers it. Each species has the spin that is lowest in ωB97M-V, which is the main method. ωB97M(2) is a double hybrid. Its second-order term can fail badly for a partly filled d shell, above all in the first row.", "CCSD(T)": "On restricted Hartree–Fock orbitals, in x2c-TZVPPall, plus MP2's change on going to x2c-QZVPPall with added diffuse functions. Hf to Hg instead have cc-pwCVTZ-PP and cc-pwCVQZ-PP, with core potentials. The valence is correlated, with any shells just under it, and the rest is frozen. It isn't extrapolated to a complete basis. Where CCSD(T)'s reference wasn't Hartree–Fock's lowest determinant, both runs of MP2 kept that reference, by maximum overlap. ", "thermal_terms": "An ideal gas at 1 bar, of rigid rotors with PBE0-D3(BJ)'s unscaled harmonic vibrations. The entropy of modes under about 100 cm⁻¹ is damped by Grimme's formula. Only one conformer counts, so entropies and free energies of floppy molecules are rough. All the methods share these terms, and the spin–orbit shift.", "charges_and_bond_orders": "Intrinsic charges and spin populations come from the DFT code's own form of intrinsic atomic orbitals, and bond orders are Wiberg–Mayer indices in similar orbitals.", "spin_orbit_coupling": "Only degenerate radicals' first-order lowering is counted, from their PBE0 orbitals, or for a free atom from the DFT code's built-in PBE atom."}, "check_against_measurements": "This reaction counts as unchecked, as the check had too few cases like it. On 30 measured exchange enthalpies (nearly all the mean, per ligand, of replacing all of a centre's halides, methyls or hydrides with HF or water), ωB97M-V is off by a mean of 5 kJ/mol (11%), and passes the marks that were set beforehand.", "check_of_the_search": "Of 139 random reactions that were searched again, with 2.5 times the effort and other random starts, 0 of 263 species and 2 of 32 saddles came out over 4 kJ/mol lower. The largest fall in a barrier was 41 kJ/mol (13%). The reaction enthalpies moved by a mean of 0.1 kJ/mol (0.04%). That leaves out 1 whose repeat hadn't ended.", "doubts": ["Some of these results are doubtful; see the notes after them."], "products_less_reactants": {"enthalpy_at_298_K_kJ_per_mol": {"ωB97M-V": 93.4, "PBE0-D3(BJ)": 93.2, "r²SCAN-D4": 97.5, "ωB97M(2)": 124.2, "CCSD(T)": 114.7}, "agreement": "The 5 values agree on its sign. They span 31 kJ/mol, or 33% of ωB97M-V's.", "its_parts_kJ_per_mol": {"ωB97M-V electronic energy": 94.8, "spin–orbit shift": 0.0, "PBE0-D3(BJ) zero-point energy": 2.1, "heating to 298 K": -3.6}, "PBE0-D3(BJ)_entropy_at_298_K_J_per_mol_K": 45, "ωB97M-V_Gibbs_energy_at_1_bar_kJ_per_mol": {"298 K": 80, "500 K": 70, "700 K": 60}, "D3(BJ)_dispersion's_part_of_PBE0's_value_kJ_per_mol": 14.0}, "barrier": {"path": "One step, in the reactant's spin, in which one molecule of the co-reactant binds to the centre, and passes a hydrogen to the leaving ligand's donor atom. No other mechanism was searched, and one may be faster. Any complex of the two reactants isn't calculated here. Where a Lewis acid meets a base such as NH3 or H2O, the barrier from their complex can be higher by 100 kJ/mol or more.", "search": "It's the lowest found in 24 tries with the learned potential OrbMol-v2, refined in PBE0-D3(BJ). Only the potential's own saddle, which lies close by, was followed downhill to both sides.", "check_against_measurements": "This kind of step is unchecked, as the check had no such case. A check on 9 measured activation energies (of β-hydride elimination from alkyls of B, Al and Ga, and of the decay of SiH4, Si2H6 and GeH4) missed its marks, as only 5 gave a saddle in PBE0. With ωB97M-V added for such saddles, 9 of the same cases give one, and ωB97M-V is off by a mean of 10 kJ/mol (6.3%), and most on Si2H6, whose saddle lies under its products. Its changes between like molecules are 83% off, and too few are clear for a verdict.", "from_the_separate_reactants_to_the_saddle_without_tunnelling": {"enthalpy_at_298_K_kJ_per_mol": {"ωB97M-V": 98.7, "PBE0-D3(BJ)": 89.3, "r²SCAN-D4": 85.7, "ωB97M(2)": 133.7}, "agreement": "The 4 values agree on its sign. They span 48 kJ/mol, or 49% of ωB97M-V's.", "no_value": {"CCSD(T)": "A run failed, or lacked memory."}, "its_parts_kJ_per_mol": {"ωB97M-V electronic energy": 106.9, "spin–orbit shift": 0.0, "PBE0-D3(BJ) zero-point energy": -3.2, "heating to 298 K": -5.1}, "PBE0-D3(BJ)_entropy_at_298_K_J_per_mol_K": -151, "ωB97M-V_Gibbs_energy_at_1_bar_kJ_per_mol": {"298 K": 144, "500 K": 175, "700 K": 206}, "D3(BJ)_dispersion's_part_of_PBE0's_value_kJ_per_mol": -11.4}, "saddle_in_PBE0-D3(BJ)": {"imaginary_wavenumber_cm⁻¹": 764, "breaking": [{"bond": "O–H", "length_Å": 1.401, "order": 0.29}, {"bond": "Ni–C", "length_Å": 3.202, "order": 0.02}], "forming": [{"bond": "C–H", "length_Å": 1.259, "order": 0.52}, {"bond": "Ni–O", "length_Å": 1.901, "order": 0.41}], "moving_hydrogen's_intrinsic_charge_e": 0.3, "centre's_intrinsic_charge_e": 1.2, "atoms_Å": "Ni 0.000 0.000 0.000; C 3.179 0.342 0.164; C 2.576 -0.879 -0.339; C 2.770 -2.229 0.249; C 1.748 -0.532 -1.391; C 1.919 0.880 -1.669; C 2.818 1.388 -0.780; H 4.118 0.332 0.706; H 2.116 -2.966 -0.220; H 2.563 -2.221 1.322; H 3.804 -2.564 0.123; H 1.218 -1.238 -2.015; H 1.405 1.427 -2.447; H 3.125 2.422 -0.705; C -1.720 -1.334 0.018; C -1.519 -0.917 -1.326; C -1.278 -1.804 -2.498; C -1.651 0.489 -1.350; C -1.966 0.938 -0.039; C -2.027 -0.195 0.801; H -1.670 -2.353 0.372; H -0.693 -2.684 -2.224; H -0.753 -1.279 -3.297; H -2.226 -2.161 -2.910; H -1.532 1.115 -2.222; H -2.119 1.963 0.261; H -2.197 -0.189 1.866; O 0.981 0.458 1.563; H 2.266 0.533 1.009; H 0.644 1.225 2.025"}}, "rates": {"method": "Transition-state theory for this one path, with no tunnelling or recrossing, for a free precursor molecule in 100 Pa of the co-reactant. It's capped where the step or its reverse would outrun the collisions of hard spheres 5 Å across. Where the two bind by over about 90 kJ/mol, most of the precursor can be held as their complex, and reacts more slowly than this. It's the forward rate alone, in the high-pressure limit, so a small molecule at a reactor's pressure can be far slower, and a surface far faster. The rates aren't checked against measurements, and an error of 10 kJ/mol changes one 8-fold at 300 °C. The methods share their entropies, whose error can be tenfold too, and isn't in the spread.", "200 °C": {"log10_of_the_rate_per_s": {"ωB97M-V": -8.9, "PBE0-D3(BJ)": -7.9, "r²SCAN-D4": -7.5, "ωB97M(2)": -12.8}, "spread_across_methods_in_powers_of_ten": 5.3, "in_ωB97M-V": {"set_by": "the saddle", "ΔH_kJ_per_mol": 99, "log10_of_the_prefactor_of_exp(−ΔH/RT)_per_s": 2.0}}, "300 °C": {"log10_of_the_rate_per_s": {"ωB97M-V": -6.9, "PBE0-D3(BJ)": -6.1, "r²SCAN-D4": -5.7, "ωB97M(2)": -10.1}, "spread_across_methods_in_powers_of_ten": 4.4, "in_ωB97M-V": {"set_by": "the saddle", "ΔH_kJ_per_mol": 99, "log10_of_the_prefactor_of_exp(−ΔH/RT)_per_s": 2.1}}, "400 °C": {"log10_of_the_rate_per_s": {"ωB97M-V": -5.5, "PBE0-D3(BJ)": -4.8, "r²SCAN-D4": -4.5, "ωB97M(2)": -8.3}, "spread_across_methods_in_powers_of_ten": 3.7, "in_ωB97M-V": {"set_by": "the saddle", "ΔH_kJ_per_mol": 100, "log10_of_the_prefactor_of_exp(−ΔH/RT)_per_s": 2.2}}}, "species": [{"species": "Ni(MeCp)2", "name": "bis(methylcyclopentadienyl)nickel", "formula": "C12H14Ni", "spin": "triplet", "⟨S²⟩_in_ωB97M-V": 2.011, "spins_tried": ["singlet", "triplet"], "electronic_energies_of_other_low_spins_over_this_one_kJ_per_mol": {"broken-symmetry singlet (a mixture of spins, with ⟨S²⟩ = 1.01 in ωB97M-V)": {"ωB97M-V": 42.9, "PBE0-D3(BJ)": 38.9, "r²SCAN-D4": 33.4, "ωB97M(2)": 23.8}}, "starts_relaxed": {"by the learned potential": 66, "by DFT, until clearly higher": 6}, "in_PBE0-D3(BJ)": {"bonds_to_the_centre": [{"ligand": "MeCp", "count": 2, "binds": "by 5 of its 5 possible donor atoms", "distances_Å": {"Ni–C": [2.175, 2.175, 2.178, 2.178, 2.187]}, "sum_of_those_bonds'_orders": 0.89, "ligand's_intrinsic_charge_e": -0.58}], "angles_degrees": {"MeCp–Ni–MeCp": [178]}, "centre's_charge_e": {"intrinsic": 1.16, "Bader": 0.84}, "centre's_intrinsic_spin_population": 1.31, "dipole_moment_D": 0.48, "highest_filled_level_eV": -5.03, "orbital_gap_eV": 4.2, "zero_point_energy_kJ_per_mol": 584.2, "entropy_at_298_K_J_per_mol_K": 483, "strongest_harmonic_infrared_bands_[cm⁻¹,km/mol]": [[786, 101], [802, 64], [859, 34], [1049, 37], [3043, 74]], "atoms_Å": "Ni 0.000 0.000 0.000; C 1.971 0.168 0.906; C 1.936 -1.010 0.117; C 2.142 -2.405 0.599; C 1.692 -0.609 -1.222; C 1.586 0.804 -1.259; C 1.758 1.285 0.060; H 2.121 0.201 1.974; H 1.597 -3.123 -0.016; H 1.807 -2.523 1.630; H 3.200 -2.680 0.563; H 1.590 -1.275 -2.066; H 1.383 1.403 -2.133; H 1.712 2.318 0.370; C -1.614 -1.309 0.643; C -1.853 -0.925 -0.701; C -1.962 -1.835 -1.876; C -1.996 0.487 -0.713; C -1.853 0.967 0.613; C -1.616 -0.145 1.453; H -1.444 -2.319 0.984; H -1.350 -2.729 -1.744; H -1.641 -1.340 -2.793; H -2.995 -2.164 -2.024; H -2.170 1.090 -1.591; H -1.894 2.000 0.922; H -1.444 -0.113 2.518"}}, {"species": "H2O", "name": "water", "formula": "H2O", "smiles": "O", "spin": "singlet"}, {"species": "Ni(MeCp)(OH)", "name": "hydroxo(methylcyclopentadienyl)nickel", "formula": "C6H8NiO", "spin": "triplet", "⟨S²⟩_in_ωB97M-V": 2.01, "spins_tried": ["singlet", "triplet"], "electronic_energies_of_other_low_spins_over_this_one_kJ_per_mol": {"broken-symmetry singlet (a mixture of spins, with ⟨S²⟩ = 1.01 in ωB97M-V)": {"ωB97M-V": 48.5, "PBE0-D3(BJ)": 43.9, "r²SCAN-D4": 36.7, "ωB97M(2)": 33.1}}, "starts_relaxed": {"by the learned potential": 38, "by DFT, until clearly higher": 6}, "in_PBE0-D3(BJ)": {"bonds_to_the_centre": [{"ligand": "MeCp", "count": 1, "binds": "by 5 of its 5 possible donor atoms", "distances_Å": {"Ni–C": [2.125, 2.131, 2.143, 2.152, 2.173]}, "sum_of_those_bonds'_orders": 0.97, "ligand's_intrinsic_charge_e": -0.57}, {"ligand": "OH", "count": 1, "distances_Å": {"Ni–O": 1.755}, "bond_order": 0.69, "relaxed_force_constant_N_per_m": 329, "ligand's_intrinsic_charge_e": -0.6}], "angles_degrees": {"MeCp–Ni–O": [166]}, "centre's_charge_e": {"intrinsic": 1.17, "Bader": 0.97}, "centre's_intrinsic_spin_population": 1.47, "dipole_moment_D": 2.18, "highest_filled_level_eV": -6.27, "orbital_gap_eV": 4.47, "zero_point_energy_kJ_per_mol": 326.3, "entropy_at_298_K_J_per_mol_K": 404, "strongest_harmonic_infrared_bands_[cm⁻¹,km/mol]": [[242, 47], [570, 211], [703, 54], [821, 88], [3959, 76]], "atoms_Å": "Ni 0.000 0.000 0.000; C 1.244 1.574 -0.753; C 1.023 1.811 0.629; C 0.392 3.019 1.229; C 1.542 0.692 1.332; C 2.082 -0.223 0.394; C 1.898 0.324 -0.900; H 0.943 2.229 -1.557; H -0.102 2.782 2.172; H 1.144 3.786 1.436; H -0.348 3.457 0.558; H 1.505 0.554 2.402; H 2.533 -1.176 0.622; H 2.186 -0.137 -1.832; O -1.675 -0.511 0.128; H -2.341 -0.079 0.656"}}, {"species": "MeCpH", "name": "1-methylcyclopentadiene", "formula": "C6H8", "smiles": "CC1=CC=CC1", "spin": "singlet"}], "notes_on_the_results": {"doubts": ["The barrier by ωB97M(2) lies 35 kJ/mol outside the range of ωB97M-V, PBE0-D3(BJ) and r²SCAN-D4. Either side may be wrong, as where one determinant describes a species badly.", "The DFT code warned of Ni(MeCp)(OH) in CCSD(T) (reference not lowest), so that method's value is less sure."]}, "run_times": ["search over shapes, conformers and spins, with the learned potential OrbMol-v2, 4 runs (3 to 27 atoms): 13 to 372 s each on 4 vCPUs (AMD EPYC).", "PBE0-D3(BJ) relaxations and vibrations, in the DFT code (27 atoms): 1,938 s on 16 vCPUs (AMD EPYC).", "single points in four functionals, with PBE0's charges and bond orders, in the DFT code, 3 runs (27 to 30 atoms): 287 to 615 s each on 16 vCPUs (AMD EPYC).", "PBE0-D3(BJ) relaxations and vibrations, in the DFT code, 2 runs (3 to 14 atoms): 7 to 38 s each on 4 vCPUs (AMD EPYC).", "single points in four functionals, with PBE0's charges and bond orders, in the DFT code, 2 runs (3 to 14 atoms): 13 to 54 s each on 4 vCPUs (AMD EPYC).", "PBE0-D3(BJ) relaxations and vibrations, in the DFT code (16 atoms): 2,517 s on 8 vCPUs (Intel Xeon).", "single points in four functionals, with PBE0's charges and bond orders, in the DFT code, 2 runs (16 atoms): 321 to 542 s each on 8 vCPUs (AMD EPYC).", "CCSD(T) in a triple-zeta basis, and MP2 in a quadruple-zeta one, in the DFT code (27 atoms): 208 s on one H200.", "CCSD(T) in a triple-zeta basis, and MP2 in a quadruple-zeta one, in the DFT code (3 atoms): 3 s on 4 vCPUs (AMD EPYC).", "CCSD(T) in a triple-zeta basis, and MP2 in a quadruple-zeta one, in the DFT code, in which at least one calculation stopped for want of memory, 2 runs (16 atoms): 208 to 574 s each on 16 vCPUs (AMD EPYC).", "CCSD(T) in a triple-zeta basis, and MP2 in a quadruple-zeta one, in the DFT code, 2 runs (16 atoms): 3,960 to 4,874 s each on 32 vCPUs (AMD EPYC).", "CCSD(T) in a triple-zeta basis, and MP2 in a quadruple-zeta one, in the DFT code (14 atoms): 27 s on 16 vCPUs (AMD EPYC).", "search for the saddle point, with the learned potential OrbMol-v2 (30 atoms): 1,082 s on 4 vCPUs (AMD EPYC).", "PBE0-D3(BJ) saddle search and vibrations, in the DFT code (30 atoms): 624 s on 16 vCPUs (AMD EPYC).", "CCSD(T), not tried on CPUs once it had given no value on a GPU: 2 s on 4 vCPUs (AMD EPYC)."]}